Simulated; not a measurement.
{"formula": "TeSe2", "space_group": "P2_1", "property": "electric field gradients and quadrupole couplings", "method": {"name": "r²SCAN+rVV10", "program": "dft", "known_error": "In our tests on 74 crystals, 83 quadrupole couplings of various elements lay typically 10% from the measured ones, and within 25% four times in five, though small ones can be far off."}, "notes": ["The gradients are for atoms at rest. Vzz is the tensor's principal value of largest size. A site's number counts its element's sites in the structure's order.", "Spin–orbit coupling is left out, which can move the gradients at and beside Te. In our tests it moved some heavy elements' by next to nothing, and Bi's in Bi₂Se₃ by over half.", "The remaining notes are on the crystal's structure and ground state.", "Without spin–orbit coupling, a narrow gap in r²SCAN+rVV10 of a compound of Sb, Te, Hg or Tl can be too wide as well as too narrow."], "values": {"sites": {"Te": {"Vzz_1e21_V_per_m2": -94.0, "asymmetry": 0.2}, "Se1": {"Vzz_1e21_V_per_m2": -43.9, "asymmetry": 0.66, "Vzz_axis": "at 89° to its shortest bond (to Se)"}, "Se2": {"Vzz_1e21_V_per_m2": -42.4, "asymmetry": 0.64, "Vzz_axis": "at 89° to its shortest bond (to Se)"}}}, "structure": {"cell": {"a": 5.245, "b": 4.15, "c": 8.799, "beta": 102.66}, "sites": [["Te", "2a", 0.0989, 0, 0.2296], ["Se", "2a", 0.2839, 0.8975, 0.8781], ["Se", "2a", 0.489, 0.391, 0.331]], "relaxed_in": "r²SCAN+rVV10", "starting_structure": "a calculated one from the Alexandria database"}, "ground_state": {"method": "r²SCAN+rVV10", "program": "dft", "energy_above_hull_meV_per_atom": 28, "magnetic_order": "none"}, "notes_on_the_results": {"notes": ["By Löwdin's projections, Se1's p orbital along the axis of Vzz holds 1.74 electrons, and the two across it 1.20 each on average; Se2's p orbital along the axis of Vzz holds 1.75 electrons, and the two across it 1.22 each on average. These counts move charge from anions to cations, so they compare only between sites with like neighbours, and to about 0.03 electron. In our tests such counts followed large changes of a gradient, but not always those of about 10%.", "The remaining notes are on the crystal's structure and ground state.", "The crystal lies 28 meV per atom above another structure of this formula, one from the Materials Project in space group C2."]}, "run_times": {"this_property": ["r²SCAN+rVV10 single point with electric field gradients (6 atoms, 210 k-points): 21 s on 4 vCPUs (AMD EPYC).", "r²SCAN+rVV10 single point (6 atoms, 210 k-points): 34 s on 4 vCPUs (AMD EPYC).", "Together these used 3.7 vCPU-minutes."]}}